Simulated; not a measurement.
{"title": "Dissociative adsorption, on bare Pt(111): AlCl₃ monomer dissociates at its bond to Cl", "sort": "dissociative adsorption", "process": "Steps of this sort occur in chemical vapour and atomic layer deposition. These molecules and this surface are one of many combinations that were calculated for comparison, and need not be a working process.", "equation": "AlCl₃ → AlCl₂* + Cl*", "notation": "A star marks what is bound to the surface. AlCl₃ arrives as a monomer. Such compounds can form dimers or chains, and the energies leave out what it takes to part those.", "surface": "bare Pt(111)", "molecules": ["AlCl₃, aluminium trichloride"], "series": [{"series": "on several surfaces: AlCl₃ monomer dissociates at its bond to Cl", "what_changes": "the surface", "here": "bare Pt(111)"}, {"series": "on bare Pt(111): MCl₃ dissociates at its bond to Cl", "what_changes": "the central atom M", "here": "Al (monomer)"}, {"series": "on bare Pt(111): AlL₃ dissociates at its bond to L", "what_changes": "the ligand L", "here": "Cl (monomer)"}], "method": {"slab": "The slab was cut from the bulk crystal, with 4 atomic layers. The lowest 2 are held at the bulk's places. The cell has r²SCAN+rVV10's own lattice constants. For this record DFT relaxed all but the 32 held atoms of the slab's 64 (Pt₆₄), in a periodic cell of 11.10 by 11.10 Å at 120° (1.07 nm²) that is 22.5 Å high.", "dft": "Plane-wave PAW DFT in our DFT code, with a cutoff of 570 eV (around which the plane waves fade out), a 3×3 mesh of k-points centred on Γ, Gaussian smearing of 0.2 eV and a dipole correction. Each gas is one molecule in a box, at the same cutoff. Structures were converged on r²SCAN+rVV10's own forces, to 0.03 eV/Å unless a doubt says otherwise, by our optimiser, in which a learned potential only chooses the next point. Each energy is then a single point with a search for lower electronic states, magnetic ones included. The values in rev-vdW-DF2 and RPBE are such single points on r²SCAN+rVV10's structures, and not those methods' own minima or saddles. RPBE has no dispersion term, so can put a state that dispersion binds, as it does a large adsorbed molecule, far too high.", "search": "Paths were searched with the potential PET-MAD (PET-MAD-S 1.6, learned from r²SCAN without spin), with D3(BJ) added. From 4 choices of reacting atoms it relaxed 220 poses with the bonds half made, tried to climb from 32 of them to saddles, and drove the bonds from 20 other starts, and found 49 paths, repeats included. The choices were of these sorts: over one Pt atom; with the molecule's Al brought to a Pt atom bonded to nine Pt, and its Cl to a Pt atom bonded to nine Pt. A second learned potential made 151 further searches for saddles and relaxed 200 poses of the adsorbed gas. 6 of the lowest paths were then tried in DFT. The record gives one that runs downhill from the gas if there is one, and otherwise the lowest, preferring those without side reactions. Each saddle has a negative curvature in DFT, and was followed down on both sides. A lower path, or another reaction altogether, may exist. Any barrier between the gas and the path's start wasn't searched for in DFT.", "zero_point_terms": "They are harmonic, from the vibrations of 6 atoms at and around the reacting bonds, with all the others held. Each is for r²SCAN+rVV10's own states, and needn't suit a method whose value is between others.", "warnings": "The optimiser's points go through the program's interface for dynamics, which can warn of a trajectory's energy whenever the search jumps to an unrelated structure. A real change of electronic state at a given structure shows against its single point, and is then listed as a doubt."}, "known_errors": ["This sort of step missed our check against measurements. Against 10 barriers from the gas to the dissociation of H₂, CH₄ and NH₃ on elemental metals, derived from experiments, r²SCAN+rVV10 was off by 0.34 eV on average (55% of their mean size), and too low in 9. Of 24 differences over 0.3 eV between those cases, r²SCAN+rVV10 had the right sign in 24, and was off by 0.26 eV (35%) on average. Most of the references are for a rigid face, where ours relaxes. That of H₂ on Ru is on the way in from the gas, where ours is a later saddle. No precursor was checked.", "In 97 random steps of this kind, searched with one potential, a second search with twice the tries found a path more than 0.1 eV lower, or one with no barrier, in 16, where barriers averaged 0.9 eV. Three slower ones hadn't ended, and neither search can find a mechanism that wasn't among its routes.", "On our structures, mostly of non-metals, VASP's single points repeated 133 of r²SCAN+rVV10's barriers to 0.008 eV on average (1% of their mean size), and 159 reaction energies to 0.012 eV (1%). A finer k-mesh moved such values by under 0.01 eV on average (under 1%), and by 0.17 eV at most.", "Energies are electronic ones, extrapolated to no smearing, with no zero-point, thermal or entropy terms and no spin–orbit coupling. They hold for this slab and coverage, and the slab's size wasn't varied for this case."], "doubts": ["Some of these results are doubtful; see the notes after them."], "reacting_bonds": {"site_and_mechanism": "with the molecule's Al brought to a Pt atom bonded to nine Pt, and its Cl to a Pt atom bonded to nine Pt", "bonds_to_break": ["Al65–Cl66"], "pairs_that_the_search_drew_together": ["Al65–Pt60", "Cl66–Pt57"]}, "outcome": "One saddle was found on the path.", "values": [{"quantity": "barrier", "definition": "The energy of the saddle less that of the path's start.", "eV": {"r²SCAN+rVV10": 0.36, "rev-vdW-DF2": 0.34, "RPBE": 0.39}, "agreement": "The slab's 2 methods with dispersion span 0.02 eV, or 6% of r²SCAN+rVV10's value.", "zero_point_term_to_add_eV": {"r²SCAN+rVV10": -0.02}}, {"quantity": "saddle's energy from the gas", "definition": "The energy of the saddle less that of the reactants apart. It's negative where the saddle lies below the gas's level.", "eV": {"r²SCAN+rVV10": -1.76, "rev-vdW-DF2": -1.41, "RPBE": -0.14}, "agreement": "The slab's 2 methods with dispersion agree on the sign, and span 0.35 eV, or 20% of r²SCAN+rVV10's value. RPBE, without dispersion, has the same sign as r²SCAN+rVV10.", "zero_point_term_to_add_eV": {"r²SCAN+rVV10": 0.0}}, {"quantity": "reverse barrier", "definition": "The energy of the saddle less that of the path's end.", "eV": {"r²SCAN+rVV10": 0.17, "rev-vdW-DF2": 0.12, "RPBE": 0.04}, "agreement": "The slab's 2 methods with dispersion span 0.05 eV, or 29% of r²SCAN+rVV10's value.", "zero_point_term_to_add_eV": {"r²SCAN+rVV10": -0.01}}, {"quantity": "adsorption energy", "definition": "The energy of the path's start less that of the reactants apart. It's negative where the gas binds, before it reacts. Only places near the reacting sites were searched.", "eV": {"r²SCAN+rVV10": -2.12, "rev-vdW-DF2": -1.75, "RPBE": -0.53}, "agreement": "The slab's 2 methods with dispersion agree on the sign, and span 0.37 eV, or 17% of r²SCAN+rVV10's value. RPBE, without dispersion, has the same sign as r²SCAN+rVV10.", "zero_point_term_to_add_eV": {"r²SCAN+rVV10": 0.01}}, {"quantity": "reaction energy", "definition": "The energy of the path's end less that of the reactants apart. It's negative where the step releases energy. The product is the minimum in which this path ends, and may not be the lowest.", "eV": {"r²SCAN+rVV10": -1.93, "rev-vdW-DF2": -1.53, "RPBE": -0.18}, "agreement": "The slab's 2 methods with dispersion agree on the sign, and span 0.40 eV, or 21% of r²SCAN+rVV10's value. RPBE, without dispersion, has the same sign as r²SCAN+rVV10.", "zero_point_term_to_add_eV": {"r²SCAN+rVV10": 0.01}}, {"quantity": "reaction energy to the lowest product found", "definition": "The same equation's energy, to the lowest product of a separate search over sites and conformers, which a learned potential proposed and DFT relaxed. No path to that product was calculated. This case's series take this value. Its route or site, before it relaxed: with the molecule's Al brought to a Pt atom bonded to nine Pt, and its Cl to a Pt atom bonded to nine Pt. In it Al65 is bonded to Cl66, Cl68, Pt64, Pt60 and Pt61; Cl67 is bonded to Pt58, Pt62 and Pt57.", "eV": {"r²SCAN+rVV10": -2.14, "rev-vdW-DF2": -1.68, "RPBE": -0.28}, "agreement": "The slab's 2 methods with dispersion agree on the sign, and span 0.46 eV, or 21% of r²SCAN+rVV10's value. RPBE, without dispersion, has the same sign as r²SCAN+rVV10."}], "rate_constants": {"about": "log₁₀ of rates in s⁻¹ over one saddle at one site, by harmonic transition-state theory. Each takes its method's energies, and r²SCAN+rVV10's quantum vibrations of the atoms that the zero-point terms cover, with those under 50 cm⁻¹ raised to that. The spread is that of the methods with dispersion. It isn't the whole error, since tunnelling, other paths, anharmonic motion and the other atoms' entropy are left out. None is given where a barrier is too low for the theory, or from a molecule that the method binds by under 3kT. They haven't been checked against measurements, and aren't rates of growth or etching.", "tables": [{"of": "From the path's start over the saddle. The molecule can desorb instead, so this doesn't rank gases by how readily they react.", "rates": [{"celsius": 100, "log10_per_second": {"r²SCAN+rVV10": 8.1, "rev-vdW-DF2": 8.4, "RPBE": 7.7}, "spread_in_decades": 0.3}, {"celsius": 200, "log10_per_second": {"r²SCAN+rVV10": 9.1, "rev-vdW-DF2": 9.3, "RPBE": 8.8}, "spread_in_decades": 0.2}, {"celsius": 300, "log10_per_second": {"r²SCAN+rVV10": 9.8, "rev-vdW-DF2": 10.0, "RPBE": 9.5}, "spread_in_decades": 0.2}, {"celsius": 400, "log10_per_second": {"r²SCAN+rVV10": 10.3, "rev-vdW-DF2": 10.4, "RPBE": 10.0}, "spread_in_decades": 0.1}]}, {"of": "Backwards from the path's end over the saddle.", "rates": [{"celsius": 100, "log10_per_second": {"r²SCAN+rVV10": 10.5, "rev-vdW-DF2": 11.2, "RPBE": null}, "spread_in_decades": 0.7}, {"celsius": 200, "log10_per_second": {"r²SCAN+rVV10": 11.0, "rev-vdW-DF2": 11.5, "RPBE": null}, "spread_in_decades": 0.5}, {"celsius": 300, "log10_per_second": {"r²SCAN+rVV10": 11.3, "rev-vdW-DF2": 11.7, "RPBE": null}, "spread_in_decades": 0.4}, {"celsius": 400, "log10_per_second": {"r²SCAN+rVV10": 11.5, "rev-vdW-DF2": 11.9, "RPBE": null}, "spread_in_decades": 0.4}]}]}, "states": {"about": "All of these are r²SCAN+rVV10's, unless a key names another method. An atom's number is its place in the cell, and a bonded neighbour is any atom within about 1.3 times the sum of the covalent radii, which at a saddle can be a mere contact. Energies count from the surface before the step, with any arriving gas far away. An imaginary wavenumber is from DFT's curvature along a direction that the optimiser's model gave, so its size is a lower limit. Where a molecule has no bound empty level, its LUMO is a state of its box. A d band's centre is taken from 10 eV below the Fermi level to 5 eV above. The dipole is the whole cell's, and is positive where its positive end is on top.", "in_order": [{"state": "the surface before the step", "is": "a minimum", "bonded_neighbours_Å": {"Pt57": "9 Pt at 2.78 to 2.79", "Pt60": "9 Pt at 2.77 to 2.79"}, "bader_charges_e": {"Pt57": -0.05, "Pt60": -0.05}, "work_function_eV": 5.82, "d_band_centres_from_the_fermi_level_eV": {"Pt57": -2.42, "Pt60": -2.42}, "dipole_e_Å": 0.0}, {"state": "the arriving gas", "is": "a molecule of AlCl₃", "lengths_Å": {"Al65–Cl66": 2.07}, "bonded_neighbours_Å": {"Al65": "Cl67 2.07, Cl68 2.07, Cl66 2.07", "Cl66": "Al65 2.07"}, "bader_charges_e": {"Al65": 2.44, "Cl66": -0.81}, "homo_lumo_gap_eV": {"r²SCAN+rVV10": 6.51}}, {"state": "the path's start", "is": "a minimum", "energy_eV": -2.12, "lengths_Å": {"Al65–Cl66": 2.23, "Al65–Pt60": 3.07, "Cl66–Pt57": 2.47}, "bonded_neighbours_Å": {"Pt57": "Cl66 2.47, 9 Pt at 2.76 to 2.88, Al65 3.06", "Pt60": "Cl67 2.46, 9 Pt at 2.76 to 2.88, Al65 3.07", "Al65": "Cl68 2.10, Cl66 2.23, Cl67 2.23, Pt56 2.39, Pt57 3.06, Pt60 3.07", "Cl66": "Al65 2.23, Pt57 2.47"}, "bader_charges_e": {"Pt57": 0.05, "Pt60": 0.05, "Al65": 2.41, "Cl66": -0.63, "sum over the atoms from the gas": 0.35}, "work_function_eV": 6.07, "dipole_e_Å": -0.15, "other_bonds_since_the_reactants": "Pt56–Al65, Pt57–Al65 and Pt60–Cl67 formed"}, {"state": "the saddle", "is": "a saddle", "energy_eV": -1.76, "lengths_Å": {"Al65–Cl66": 3.02, "Al65–Pt60": 2.81, "Cl66–Pt57": 2.33}, "imaginary_wavenumber_per_cm": 74, "bonded_neighbours_Å": {"Pt57": "Cl66 2.33, 9 Pt at 2.76 to 2.87", "Pt60": "Cl67 2.53, 9 Pt at 2.75 to 2.90, Al65 2.81", "Al65": "Cl68 2.09, Cl67 2.21, Pt56 2.43, Pt55 2.53, Pt60 2.81", "Cl66": "Pt57 2.33"}, "bader_charges_e": {"Pt57": 0.12, "Pt60": 0.0, "Al65": 2.36, "Cl66": -0.41, "sum over the atoms from the gas": 0.51}, "work_function_eV": 6.17, "dipole_e_Å": -0.21, "other_bonds_since_the_reactants": "Pt55–Al65, Pt56–Al65 and Pt60–Cl67 formed"}, {"state": "the path's end", "is": "a minimum", "energy_eV": -1.93, "lengths_Å": {"Al65–Cl66": 3.57, "Al65–Pt60": 3.01, "Cl66–Pt57": 2.43}, "bonded_neighbours_Å": {"Pt57": "Cl66 2.43, 9 Pt at 2.69 to 2.96", "Pt60": "Cl67 2.52, 9 Pt at 2.76 to 2.87, Al65 3.01", "Al65": "Cl68 2.09, Cl67 2.21, Pt55 2.41, Pt56 2.45, Pt60 3.01", "Cl66": "Pt53 2.42, Pt57 2.43"}, "bader_charges_e": {"Pt57": 0.08, "Pt60": 0.05, "Al65": 2.35, "Cl66": -0.33, "sum over the atoms from the gas": 0.56}, "work_function_eV": 5.98, "dipole_e_Å": -0.1, "other_bonds_since_the_reactants": "Pt53–Cl66, Pt55–Al65, Pt56–Al65 and Pt60–Cl67 formed"}]}, "structures": {"about": "Positions in Å of the reacting groups and the atoms that hold them, with the vacuum along +z. The slab is periodic in its plane, so two bonded atoms may be printed a cell apart. The minima and saddles are r²SCAN+rVV10's.", "the path's start": "Pt53 2.77 6.42 12.78; Pt55 5.56 1.59 12.78; Pt56 4.17 4.01 12.87; Pt57 5.58 6.48 12.87; Pt60 7.02 3.99 12.87; Al65 4.95 4.46 15.09; Cl66 5.33 6.64 15.32; Cl67 7.03 3.71 15.32; Cl68 3.70 3.73 16.61", "the saddle": "Pt53 2.76 6.46 12.76; Pt55 5.57 1.62 12.90; Pt56 4.14 4.02 12.80; Pt57 5.59 6.49 12.88; Pt60 7.04 4.04 12.86; Al65 5.21 3.21 14.83; Cl66 4.92 6.20 15.09; Cl67 7.27 3.77 15.36; Cl68 4.06 2.62 16.47", "the path's end": "Pt53 2.73 6.52 12.83; Pt55 5.57 1.61 12.85; Pt56 4.15 4.01 12.80; Pt57 5.63 6.57 12.83; Pt60 7.01 4.09 12.87; Al65 5.03 2.91 14.80; Cl66 4.17 6.38 14.77; Cl67 6.88 3.97 15.38; Cl68 3.88 2.36 16.46"}, "notes_on_the_results": {"doubts": ["The program warned of the electronic state or energy of the lowest product (unconfirmed nonmagnetic state).", "The program warned of the electronic state or energy of the surface before the step (unconfirmed nonmagnetic state).", "The program warned of the electronic state or energy of the path's start (unconfirmed nonmagnetic state).", "The program warned of the electronic state or energy of the saddle (unconfirmed nonmagnetic state).", "The program warned of the electronic state or energy of the path's end (unconfirmed nonmagnetic state)."]}, "run_times": ["search for the step's paths with the learned potential PET-MAD and D3(BJ) (68 atoms): 1,358 s on 16 vCPUs (AMD EPYC).", "first guesses at the step's saddles with the learned potential PET-MAD and D3(BJ) (68 atoms): 202 s on 16 vCPUs (AMD EPYC).", "searches for saddles and their ends with a learned potential, and not DFT, 3 runs (68 atoms): 10 to 47 s each on one shared H100.", "turning groups about their bonds, with no energies: 2 s on 4 vCPUs (AMD EPYC).", "relaxations with a learned potential, and not DFT, 2 runs (68 atoms): 12 s each on one shared H100.", "checks of the proposed structures with the learned potential PET-MAD and D3(BJ), 2 runs (68 atoms): 16 to 63 s each on 8 vCPUs (AMD EPYC, Intel Xeon).", "r²SCAN+rVV10 relaxation in our DFT code, with the learned potential PET-MAD choosing the steps, 9 runs (64 to 68 atoms): 132 to 505 s each on 16 vCPUs (AMD EPYC, Intel Xeon).", "r²SCAN+rVV10 single point in our DFT code, with a search for lower electronic states, 12 runs (64 to 68 atoms): 1,340 to 5,636 s each on 16 vCPUs (AMD EPYC, AMD EPYC 9755, Intel Xeon).", "r²SCAN+rVV10 relaxation of a molecule in our DFT code, with the learned potential PET-MAD choosing the steps (4 atoms): 24 s on 8 vCPUs (AMD EPYC).", "r²SCAN+rVV10 single point of a molecule in our DFT code, with a search for lower electronic states (4 atoms): 68 s on 8 vCPUs (AMD EPYC).", "r²SCAN+rVV10 search for saddles and their ends in our DFT code, with the learned potential PET-MAD choosing the steps (68 atoms): 6,524 s on 16 vCPUs (Intel Xeon).", "search for the lowest product with the learned potential PET-MAD and D3(BJ) (68 atoms): 277 s on 16 vCPUs (AMD EPYC).", "rev-vdW-DF2 single point in our DFT code, with a search for lower electronic states, 2 runs (64 to 68 atoms): 267 to 627 s each on 16 vCPUs (AMD EPYC, Intel Xeon).", "RPBE single point in our DFT code, with a search for lower electronic states, 2 runs (64 to 68 atoms): 257 to 658 s each on 16 vCPUs (AMD EPYC, Intel Xeon).", "rev-vdW-DF2 single point of a molecule in our DFT code, with a search for lower electronic states (4 atoms): 44 s on 8 vCPUs (Intel Xeon).", "RPBE single point of a molecule in our DFT code, with a search for lower electronic states (4 atoms): 23 s on 8 vCPUs (Intel Xeon).", "rev-vdW-DF2 single points on 3 structures in our DFT code, with a search for lower electronic states (68 atoms): 2,102 s on 16 vCPUs (Intel Xeon).", "RPBE single points on 3 structures in our DFT code, with a search for lower electronic states (68 atoms): 3,073 s on 16 vCPUs (Intel Xeon).", "r²SCAN+rVV10 force constants by finite differences in our DFT code, 4 runs (64 to 68 atoms): 1,236 to 2,385 s each on 16 vCPUs (AMD EPYC, Intel Xeon).", "r²SCAN+rVV10 force constants by finite differences in our DFT code (4 atoms): 181 s on 8 vCPUs (Intel Xeon)."]}